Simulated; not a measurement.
{"formula": "AlNpF6", "space_group": "Fm-3m", "property": "Mössbauer parameters", "of": {"nucleus": "237Np"}, "method": {"name": "r²SCAN", "program": "dft", "known_error": "In our tests its isomer shifts missed 6 measured ones by 6 mm/s on average, of a range of 92."}, "notes": ["The parameters are for atoms at rest. They are calculated with harder PAW data than usual. Velocities are for the γ ray of 59.54 keV. They are calculated without the U, on the structure and in the magnetic order that r²SCAN+U gave. The coupling is eQVzz, for the ground level's tabulated quadrupole moment Q of +3886 mb (Stone, IAEA, INDC(NDS)-0833, 2021).", "The isomer shift is against NpAl₂, from the density at the nucleus by a straight line that is fitted to the measured shifts of 6 sites. So few sites, of which only one is in a metal, make the known error itself unsure. The one of Np(VI) was missed by 16 mm/s when it was left out of the fit. We haven't compared this nucleus's calculated couplings with measured ones.", "Spin–orbit coupling is left out, which can move the gradients at and beside Np. In our tests it moved some heavy elements' by next to nothing, and Bi's in Bi₂Se₃ by over half.", "The gradients are those of the magnetic state, whose order, uneven filling of the orbitals or slight distortion can give a site a gradient or an asymmetry that the structure's symmetry forbids.", "The line was fitted to shifts from −57 to +35 mm/s, so one outside that range may be further off.", "The remaining notes are on the crystal's structure and ground state.", "The ground state's moments on neptunium are the spins alone, without the orbital moments that spin–orbit coupling brings. The real moments on neptunium, and their order, may be quite different, or they may vanish.", "With spin–orbit coupling a gap in r²SCAN+U is usually too narrow, so it needn't be nearer the real one than the gap without.", "r²SCAN+U can choose the wrong magnetic order, or give one to a crystal that really has none."], "caution": "The crystal's structure or ground state is in some doubt; see the notes after the results.", "structure": {"cell": {"a": 8.251}, "sites": [["Al", "4a", 0, 0, 0], ["Np", "4b", 0.5, 0.5, 0.5], ["F", "24e", 0.219, 0, 0]], "relaxed_in": "r²SCAN+U (U = 1 eV on Np)", "starting_structure": "a calculated one from the Alexandria database"}, "values": {"sites": {"Np": {"isomer_shift_mm_per_s": 39, "quadrupole_coupling_mm_per_s": null}}}, "ground_state": {"method": "r²SCAN+U", "program": "dft", "energy_above_hull_meV_per_atom": 113, "magnetic_order": "ferromagnetic", "kind_of_order_is_decided_in_this_method": false}, "notes_on_the_results": {"notes": ["At Np the calculation gives a quadrupole coupling eQVzz of −37.56 mm/s, from Vzz = −19.2 along ⟨111⟩ and η = 0, with Vzz in 10²¹ V/m².", "No quadrupole coupling is given as a value, since the f shell may be partly filled, and this calculation can't be relied on for which of its orbitals are filled.", "No hyperfine field is given, since at Np it usually comes mostly from the 5f electrons' orbital moment, which needs spin–orbit coupling.", "The structure's symmetry would allow no gradient at Np, but the ordered orbitals break that symmetry.", "The remaining notes are on the crystal's structure and ground state.", "The magnetic order is undecided, since the lowest states are too close to rank with confidence.", "An order of the f orbitals strains the crystal by up to 2.3% and shifts atoms by up to 0.03 Å, which is averaged out in the structure that is given.", "The electrons with a U may settle in several states, and this is the lowest that a search found in this cell. An order of f orbitals can distort a crystal far more here than it really does."]}, "run_times": {"this_property": ["r²SCAN single point, 2 runs (8 atoms, spin-polarised): 32 s (4×4×4 k-mesh) and 38 s (320 k-points) on 4 vCPUs (Intel Xeon).", "r²SCAN single point with electric field gradients (8 atoms, 320 k-points, spin-polarised, 800 eV cutoff): 82 s on 4 vCPUs (Intel Xeon).", "Together these used 10 vCPU-minutes."]}}